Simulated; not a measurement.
{"formula": "C14H10N2O2", "space_group": "P-1", "property": "Bader charges", "method": {"name": "r²SCAN+rVV10, with Bader's analysis of the density", "program": "our DFT code", "known_error": "In our tests on over 100 crystals, our DFT code's and VASP's mean charges of an element differed by 0.01 e in the median, and by about 0.3 e at most, in perchlorates, where our DFT code's match a calculation with all the electrons."}, "notes": ["Sites are numbered by element in the order of the structure's list, and are given only where an element's atoms differ by 0.05 e or more.", "A Bader charge is not an oxidation state: in a salt it's usually smaller, and in an alloy it also counts how the atoms share the space.", "Our own script averages the atoms' charges, and gives any maximum of the density on a bond between two like atoms of a non-metal or metalloid to those atoms."], "caution": "The crystal's structure or ground state is in some doubt; see the notes after the results.", "values": {"mean_charges_e": {"C": 0.31, "H": 0.07, "O": -1.2, "N": -1.34}, "charges_of_unlike_sites_e": {"C1": 0.03, "C2": 0.0, "C3": 0.4, "C4": 0.01, "C5": 0.05, "C6": 0.36, "C7": 0.39, "C8": -0.02, "C9": 0.92, "C10": 0.04, "C11": 0.53, "C12": 1.56, "C13": 0.12, "C14": 0.01, "H1": 0.09, "H2": 0.13, "H3": 0.04, "H4": 0.12, "H5": 0.09, "H6": 0.0, "H7": 0.05, "H8": 0.04, "H9": 0.01, "H10": 0.11, "O1": -1.23, "O2": -1.16}, "mean_basin_volumes_Å3": {"C": 9.4, "H": 6.8, "O": 15.5, "N": 17.1}}, "structure": {"cell": {"a": 8.011, "b": 8.831, "c": 8.896, "alpha": 120.05, "beta": 100.33, "gamma": 89.68}, "sites": [["C", "2i", 0.0177, 0.2023, 0.306], ["C", "2i", 0.0393, 0.7059, 0.7815], ["C", "2i", 0.0525, 0.9647, 0.7564], ["C", "2i", 0.1679, 0.7845, 0.9313], ["C", "2i", 0.222, 0.3358, 0.9237], ["C", "2i", 0.2397, 0.9535, 0.993], ["C", "2i", 0.2652, 0.2098, 0.9854], ["C", "2i", 0.2944, 0.3016, 0.7624], ["C", "2i", 0.3087, 0.7814, 0.4524], ["C", "2i", 0.3693, 0.0708, 0.1379], ["C", "2i", 0.3819, 0.2246, 0.1258], ["C", "2i", 0.3975, 0.6351, 0.618], ["C", "2i", 0.4143, 0.789, 0.601], ["C", "2i", 0.4705, 0.0653, 0.2778], ["H", "2i", 0.0192, 0.4255, 0.2697], ["H", "2i", 0.0098, 0.0435, 0.6979], ["H", "2i", 0.083, 0.3349, 0.8938], ["H", "2i", 0.1194, 0.2622, 0.422], ["H", "2i", 0.2137, 0.7197, 0.0046], ["H", "2i", 0.2528, 0.1688, 0.65], ["H", "2i", 0.2539, 0.3945, 0.7197], ["H", "2i", 0.2705, 0.467, 0.0358], ["H", "2i", 0.4337, 0.317, 0.7942], ["H", "2i", 0.4595, 0.9532, 0.2953], ["O", "2i", 0.2986, 0.5054, 0.5186], ["O", "2i", 0.4965, 0.3645, 0.2403], ["N", "2i", 0.1795, 0.0413, 0.9034], ["N", "2i", 0.223, 0.7767, 0.3297]], "relaxed_in": "r²SCAN+rVV10", "starting_structure": "a measured one from the Crystallography Open Database"}, "ground_state": {"method": "r²SCAN+rVV10", "program": "our DFT code", "energy_above_hull_meV_per_atom": 248, "magnetic_order": "none"}, "notes_on_the_results": {"notes": ["The remaining notes are on the crystal's structure and ground state.", "Its volume ends 7% smaller than in the measured structure from which it began. The calculation leaves out thermal and zero-point expansion.", "In our tests on crystals of molecules, so narrow a gap in r²SCAN+rVV10 was typically 25 to 40% narrower than HSE06's, which may itself be too narrow."]}, "run_times": {"this_property": ["Our DFT code, r²SCAN+rVV10 single point with Bader charges (56 atoms, 80 k-points): 66 s on 16 vCPUs (Intel Xeon)."]}}